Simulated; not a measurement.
{"formula": "C24H32FeN2O10", "space_group": "P-1", "property": "magnetic ground state among collinear orders", "method": {"name": "r²SCAN+rVV10", "program": "dft", "known_error": "On insulators without a U in our tests, it told rightly whether a magnet has a net moment or is an antiferromagnet in 124 of 135, missed measured ordered moments by 0.4 μB on average, and gave an order to 9 of 22 that really have none. Its competing phases and elements may have used any of our builds. Put on one zero, their energies agreed within 0.13 meV per atom in nine of ten, but about one magnetic run in fifty ended in another state."}, "notes": ["The moments are spins alone, and a site's is that within a sphere whose radius is about 0.4 of its atom's shortest bond.", "A label such as O2 counts that element's sites, in the structure's order.", "Without a U, the gap in r²SCAN+rVV10 of a compound with moments on an open d shell can be several times too narrow."], "caution": "Some of these results are doubtful; see the notes after them.", "structure": {"cell": {"a": 7.209, "b": 8.744, "c": 10.788, "alpha": 78.34, "beta": 72.59, "gamma": 70.5}, "sites": [["N", "2i", 0.1012, 0.2212, 0.9372], ["H", "2i", -0.0172, 0.0511, 0.6371], ["H", "2i", 0.1218, 0.2634, 0.3938], ["H", "2i", 0.1467, 0.7179, 0.7133], ["H", "2i", 0.1788, 0.727, 0.1884], ["H", "2i", 0.193, 0.9938, 0.5415], ["H", "2i", 0.2079, 0.9339, 0.7613], ["H", "2i", 0.2862, 0.4839, 0.3404], ["H", "2i", 0.2729, 0.6853, 0.4616], ["H", "2i", 0.37, 0.8991, 0.8431], ["H", "2i", 0.3337, 0.9722, 0.3052], ["H", "2i", 0.3378, 0.2111, 0.6017], ["H", "2i", 0.357, 0.5697, 0.8663], ["H", "2i", 0.3571, 0.409, 0.5373], ["H", "2i", 0.4544, 0.32, 0.0247], ["H", "2i", 0.4954, 0.2426, 0.4434], ["H", "2i", 0.4322, 0.7088, 0.3027], ["Fe", "1a", 0, 0, 0], ["C", "2i", 0.0458, 0.3555, 0.8509], ["C", "2i", 0.0739, 0.3684, 0.3251], ["C", "2i", 0.0756, 0.6211, 0.7333], ["C", "2i", 0.1082, 0.63, 0.21], ["C", "2i", 0.1382, 0.4843, 0.8226], ["C", "2i", 0.1666, 0.4943, 0.2953], ["C", "2i", 0.2432, 0.215, 0.9956], ["C", "2i", 0.2889, 0.471, 0.8859], ["C", "2i", 0.2898, 0.0703, 0.0938], ["C", "2i", 0.3413, 0.336, 0.9725], ["C", "2i", 0.38, 0.7504, 0.3999], ["C", "2i", 0.4424, 0.2794, 0.5422], ["O", "2i", 0.1279, 0.0289, 0.6289], ["O", "2i", 0.1973, 0.9645, 0.1089], ["O", "2i", 0.2426, 0.8801, 0.8453], ["O", "2i", 0.2668, 0.9198, 0.3895], ["O", "2i", 0.4127, 0.0594, 0.1587]], "relaxed_in": "r²SCAN+rVV10", "starting_structure": "a measured one from the Crystallography Open Database"}, "values": {"magnetic_order": "ferromagnetic", "kind_of_order_is_decided_in_this_method": false, "net_moment_μB_per_formula_unit": 4.0, "magnetisation_T": 0.077, "site_moments_μB": {"Fe": 3.55, "O2": 0.04}, "list_of_orders": [{"order": "spins opposed in all of the Fe–Fe pairs at 7.21 Å, all at 8.74 Å and all at 10.79 Å", "energy_meV_per_magnetic_atom": -0.6}, {"order": "spins opposed in all of the Fe–Fe pairs at 7.21 Å, all at 8.74 Å and none at 10.79 Å", "energy_meV_per_magnetic_atom": -0.6}, {"order": "spins opposed in all of the Fe–Fe pairs at 7.21 Å, none at 8.74 Å and all at 10.79 Å", "energy_meV_per_magnetic_atom": -0.5}, {"order": "spins opposed in all of the Fe–Fe pairs at 7.21 Å, none at 8.74 Å and none at 10.79 Å", "energy_meV_per_magnetic_atom": -0.4}, {"order": "parallel spins", "energy_meV_per_magnetic_atom": 0}]}, "ground_state": {"method": "r²SCAN+rVV10", "program": "dft", "energy_above_hull_meV_per_atom": 132}, "notes_on_the_results": {"notes": ["By their coarse meshes of k-points, the list's energies can be several meV off.", "Its volume ends 8% smaller than in the measured structure from which it began. The calculation leaves out thermal and zero-point expansion.", "The magnetic order is undecided, since the lowest states are too close to rank with confidence. One of them has opposed spins and no net moment, and the values are for another. The spins lie 7.2 Å or more apart and hardly couple, so they would be paramagnetic at all but the lowest temperatures.", "No state is clearly lower than this one, of those found from nine collinear starts. The list's distances and energies, per Fe, are from rougher runs with fewer k-points, on the structure relaxed from parallel spins. With the full k-points, and relaxed only where that promised a gain, the best other state lies 0.6 meV per Fe lower. That is so slight that parallel spins are shown by convention. The gap depends on the order: in r²SCAN+rVV10 and on the same k-points, another state, with opposed spins and no net moment, has a gap that is 0.07 eV wider. The list leaves out further states, from −0.2 up.", "Other spin states of Fe were relaxed from the one that is given, of a net 4 μB per Fe, with any net moment held. They kept its symmetry, so another distortion could lower them. The state without spin polarisation lies 432 meV per Fe higher. The state of 2 μB lies 631 meV per Fe higher."]}}